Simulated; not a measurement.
{"step": "cyclo[CCHCHCHCHCH]* → cyclo[CCCHCHCHCH]* + H*", "face": "Mo(110)", "about": "Part of a network of reactions for the thermal atomic layer deposition of Mo on itself. The slab was cut from the crystal at rev-vdW-DF2's lattice (a = 3.149 Å), and is 6.7 Å thick, with its lowest 50% of atoms held. In rev-vdW-DF2's tests of this slab with Cl, CO and an adatom, a finer k-mesh than the energies' moved an energy of adsorption by up to 0.03 eV (1.5%), a wider cell (where the site was the same) by 0.02 eV (0.8%), and more held layers by 0.02 eV (0.9%), where the percentages are of those energies' mean size. ", "method": "Plane-wave PAW DFT in our DFT code. rev-vdW-DF2 made the structures and vibrations, from starts that learned potentials proposed, and r²SCAN+rVV10, optB88-vdW and RPBE are single points on those structures. optB88-vdW is close kin to rev-vdW-DF2, so their agreement shows little, and RPBE has no dispersion, so it binds large fragments too weakly. A star marks what is adsorbed. Each fragment is alone in its cell on a clean face, where a film that grows is crowded and rough. Energies are electronic, with no zero-point energy unless they say so. The slab is Mo64, with its lowest 32 atoms held, in a cell of 1.12 nm² by 22.5 Å, with a dipole correction. Its k-mesh is 2×2 shifted for structures and 3×3 for energies, which are extrapolated from a Gaussian smearing of 0.2 eV. Each energy had a search for lower electronic states. rev-vdW-DF2's also tested for a magnet, and the other methods have spin only where it found one. Wavenumbers are with the slab held still, so by the reduced mass the stretch of a bond to one of its atoms is too low, by up to about half where that atom is much the lighter. Reactants and products are each at their lowest found, and apart, from runs that aren't among those timed here. Atoms count as bonded within 1.22 times the sum of their covalent radii plus 0.1 Å, and hollows of different stacking aren't told apart.", "search": "The learned potential PET-MAD began 18 scans and 40 guesses with the bonds half made, and refined the lowest, which it also tried at 24 other places. Another learned potential climbed from 32 copies of the lowest tops. DFT tried 4 of the lowest paths, and a lower one may exist. Moves between sites and conformers are taken to be faster than the step. One calculator jumped between all these structures, which is the likely cause of any warning on its trajectory's energy.", "known_errors": ["Against 15 barriers of small molecules on Ru, Rh, Ir and NiAl, derived from measurements (three are those of functionals that match molecular beams, one of them RPBE), the mean absolute error was 0.41 eV (46% of the mean size) in rev-vdW-DF2, 0.50 (55%) in r²SCAN+rVV10, 0.35 (39%) in optB88-vdW and 0.16 (18%) in RPBE. On average rev-vdW-DF2 put the 7 from the gas 0.56 eV (77%) too low, the 5 splittings on the surface 0.29 eV (31%) too low and the 3 recombinations 0.28 eV (22%) too high. In rev-vdW-DF2, 29 differences between them of over 0.2 eV (0.87 on average) were 58% off, and 86% had the right sign. So rev-vdW-DF2 missed our pass mark (0.2 eV and 25%, with differences under 50% off and 85% right in sign). RPBE met it. Trends between faces are barely tested. No measured case had a halogen, a precursor or a large ligand, or was on Mo or a silicide.", "A random 162 steps were searched again on PET-MAD alone, about three times as hard and from another seed. In rev-vdW-DF2 its top was over 0.1 eV lower (about 14% of a typical barrier) in 24, and that much higher in 11. Only 10 of the lower ones were converged saddles that lead to the products, and those were at most 0.5 eV lower.", "As a test of the program alone, VASP made r²SCAN+rVV10 single points on the same structures for 1099 steps of smaller fragments without spin. Its barriers differed from our DFT code's by a mean 0.004 eV (0.6% of their mean size), and by at most 0.03."], "outcome": "The top is a saddle that was converged on DFT's forces, with a negative curvature along its mode. DFT relaxations from its two sides gave the structures before and after it. Those could stop at 0.05 eV/Å, so either may be a shelf and no true minimum.", "top_above_the_reactants_eV": {"rev-vdW-DF2": 0.86, "r²SCAN+rVV10": 0.88, "optB88-vdW": 0.9, "RPBE": 0.9, "range": "0.04 eV, 5% of their mean size (0.04 eV without RPBE)"}, "reaction_energy_eV": {"rev-vdW-DF2": -0.33, "r²SCAN+rVV10": -0.38, "optB88-vdW": -0.47, "RPBE": -0.77, "range": "0.44 eV, 90% of their mean size (0.14 eV without RPBE)", "signs": "agree"}, "rates": {"about": "By transition-state theory, at kT/h over the highest in free energy of the top and the two sides, with no tunnelling, diffusion or count of equivalent paths. Where two fragments meet, a constant is per site, and is to be multiplied by both coverages. The adsorbate's atoms vibrate harmonically on a rigid slab, with imaginary modes and those under 50 cm⁻¹ raised to that, which understates the entropy of what is loosely bound.", "°C": [200, 300, 400], "forward": {"rev-vdW-DF2_zero_point_change_to_the_top_eV": -0.15, "rev-vdW-DF2_prefactor_over_the_top_at_300_°C_per_s": "1.1e+13", "log10_rate_constant_per_s": {"rev-vdW-DF2": [5.5, 6.9, 7.9], "r²SCAN+rVV10": [5.2, 6.7, 7.7], "optB88-vdW": [5.0, 6.5, 7.5], "RPBE": [5.0, 6.5, 7.5], "range": [0.5, 0.4, 0.4], "range_without_RPBE": [0.5, 0.4, 0.4]}}, "backward": {"rev-vdW-DF2_zero_point_change_to_the_top_eV": -0.1, "rev-vdW-DF2_prefactor_over_the_top_at_300_°C_per_s": "1.1e+12", "log10_rate_constant_per_s": {"rev-vdW-DF2": [0.4, 2.5, 4.0], "r²SCAN+rVV10": [-0.4, 1.8, 3.4], "optB88-vdW": [-1.6, 0.8, 2.5], "RPBE": [-4.7, -1.8, 0.3], "range": [5.1, 4.3, 3.7], "range_without_RPBE": [2.0, 1.7, 1.5]}}}, "in_rev-vdW-DF2": {"apart": {"cyclo[CCHCHCHCHCH]*": "C to 3 Mo; C to 2 Mo (×2); C to 1 Mo (×3)", "cyclo[CCCHCHCHCH]*": "C to 3 Mo (×2)", "H*": "H to 3 Mo"}, "along_the_path": {"before": {"eV_against_the_top_on_the_structures_mesh": -0.83, "parting_C2–H3_Å": 1.1, "bonded": "C to 3 Mo; C to 2 Mo (×2); C to 1 Mo (×3)"}, "top": {"eV_against_the_top_on_the_structures_mesh": 0.0, "parting_C2–H3_Å": 1.52, "bonded": "C to 3 Mo (×2); H to 1 Mo; C to 1 Mo (×3); C to 2 Mo"}, "after": {"eV_against_the_top_on_the_structures_mesh": -0.96, "parting_C2–H3_Å": 3.13, "bonded": "C to 3 Mo (×2); H to 3 Mo; C to 1 Mo (×3); C to 2 Mo"}}, "at_the_top": {"bonds_to_the_slab_Å": {"C1–Mo(s)": [2.21, 2.23, 2.36], "C2–Mo(s)": [2.1, 2.26, 2.58], "H3–Mo(s)": [1.85], "C4–Mo(s)": [2.24], "C6–Mo(s)": [2.38, 2.62], "C8–Mo(s)": [2.36], "C10–Mo(s)": [2.37]}, "own_bonds_Å": {"C1–C2": 1.46, "C2–C4": 1.45, "C4–C6": 1.49, "C6–C8": 1.44, "C1–C10": 1.45, "C8–C10": 1.42}, "bader_charge_e": -1.56, "bader_charges_e": {"C1": -0.54, "C2": -0.44, "C4": -0.16, "C6": -0.23, "C8": -0.12, "C10": -0.11}, "work_function_eV": {"clean": 4.84, "with_it": 4.27}, "d_band_centre_of_the_bonded_atoms_when_clean_eV": -0.21, "largest_move_of_a_slab_atom_Å": 0.31, "wavenumbers_cm-1": "1023i 138 153 217 276 321 376 456 461 519 558 630 634 735 774 814 850 857 900 937 1002 1075 1112 1188 1251 1282 1338 1377 1507 2870 3017 3060 3073", "structure_Å": "C1 0.00 0.00 1.57; C2 1.38 -0.46 1.58; H3 2.52 0.55 1.64; C4 1.84 -1.72 2.13; H5 2.62 -1.77 2.91; C6 0.67 -2.65 2.15; H7 0.87 -3.71 2.41; C8 -0.62 -2.15 2.55; H9 -1.36 -2.83 2.97; C10 -0.95 -0.79 2.33; H11 -1.91 -0.40 2.66; Mo(s) -1.19 1.03 0.02; Mo(s) -0.41 -1.74 0.24; Mo(s) 1.56 1.05 0.14; Mo(s) 2.48 -1.65 -0.01; Mo(s) 0.63 -4.21 0.05"}}, "run_times": ["a search for a fragment's poses with the learned potential PET-MAD (75 atoms): 140 s on 16 vCPUs (AMD EPYC).", "a search for a step's saddles with the learned potential PET-MAD (75 atoms): 259 s on 16 vCPUs (AMD EPYC).", "rev-vdW-DF2 search for a saddle and its ends in our DFT code, with the learned potential PET-MAD choosing the steps, 2 runs (75 atoms): 344 to 660 s each on 16 vCPUs (AMD EPYC).", "rev-vdW-DF2 relaxation of a slab in our DFT code (64 atoms): 29 s on 16 vCPUs (AMD EPYC).", "rev-vdW-DF2 single point on a slab in our DFT code, with a search for lower electronic states, 3 runs (64 to 75 atoms): 19 to 252 s each on 16 vCPUs (AMD EPYC).", "r²SCAN+rVV10 single point on a slab in our DFT code, with a search for lower electronic states, 2 runs (64 to 75 atoms): 122 to 123 s each on 16 vCPUs (AMD EPYC).", "optB88-vdW single point on a slab in our DFT code, with a search for lower electronic states, 2 runs (64 to 75 atoms): 37 to 55 s each on 16 vCPUs (AMD EPYC).", "RPBE single point on a slab in our DFT code, with a search for lower electronic states, 2 runs (64 to 75 atoms): 32 to 34 s each on 16 vCPUs (AMD EPYC).", "searches for saddles and their ends with a learned potential, and not DFT (75 atoms): 14 s on one shared H100.", "rev-vdW-DF2 force constants of an adsorbate by finite differences in our DFT code, 2 runs (75 atoms): 354 to 367 s each on 16 vCPUs (AMD EPYC)."]}